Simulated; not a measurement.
{"film": "amorphous Ga–Zn oxide (Ga:Zn = 1:2)", "defect": "an added water molecule", "series": "Water molecules in amorphous Ga–Zn oxide (Ga:Zn = 1:2), from site to site", "method": "Plane-wave PAW DFT in our DFT code, at the one k-point (¼, ¼, ¼) and at the film's own fixed lattice. r²SCAN found the structures, with the middle of a smooth cutoff at 330 eV in the searches and then at 540 eV. HSE06, DD-PBE0 and HISS are single points at those structures, at 510 eV. DD-PBE0 has 1/ε∞ = 0.302 of exact exchange, by the film's calculated ε∞, and HISS is a double range-separated hybrid. An even number of electrons was relaxed without spin, and then tested for a lower magnetic state in r²SCAN, but not in the hybrids. \"HSE06, relaxed\" is no single point, but has each structure converged again in HSE06. At each charge DFT relaxed starting structures about the site. Where a first round of those gave a form of the wanted sort, with an even number of electrons, a learned potential proposed more. The lowest form of that sort was taken, which needn't be the lowest in the cell. Where hops were searched, it then settled, step by step, into any lower minimum that it reaches with its charge kept, either over less than 0.2 eV or, if that minimum is no hop away, by a way no higher than its lowest hop. The film wasn't annealed about it. Only the neutral molecule was searched, whole or split into two hydroxyls. For those, each H in turn was also tried on every O within 6 Å of the chosen one, so they needn't be neighbours. The first starts lay within about 3.5 Å of the chosen O, and were followed wherever they relaxed to. No dispersion correction was added, which would lower a molecule's energy in the film. Its turning and rattling are treated as harmonic vibrations, which is crude in a wide void. A formation energy counts from the free molecule at rest. The edges are from a 2×2×2 mesh through Γ. Electrons that spread over more than a quarter of the atoms are the band's, and give no value. Atoms' charges and spins, lengths and harmonic wavenumbers are r²SCAN's, the last with all but the defect's own atoms held. A free energy adds the ideal gases, those atoms' modes and an O₂'s spin states, less the chosen O's three modes for each O of the film that those atoms include or replace, and no other change in the film's vibrations or edges. To see whether the glass itself had relaxed, each of r²SCAN's forms was undone and relaxed, which can miss a gain. A form one hop away wasn't, and may include one. It's the end of a hop that was recorded, and others may end lower. In, Ga and Zn count as bonded to O, F or N within 2.65, 2.35 and 2.5 Å, and to Cl within 0.35 more. Two anions are bonded within 2.1 Å, or 2.3 with Cl. A metal's count of O leaves out an added O₂. Its bond to O is broken or made if it passes that length by 0.15 Å on both sides. Coordinates are in Å from the middle of the defect's anions, or from the O that has most of a lone hole, as are a form's distances to the chosen site and to other forms. The film's change leaves out any atom that is added or taken out, with its bonds.", "film's_making": "The film is modelled by 7 cubic, periodic and stoichiometric cells of 156 atoms, with no surface and no hydrogen of their own. A learned potential cooled each from a melt, at 30 K/ps from 1,900 to 700 K, at no pressure. Most compositions were cooled more slowly, but those like this one then tend to crystallise. 1 more of this film's cells was dropped for beginning to crystallise. r²SCAN relaxed the cells to zero pressure, though a cube keeps a shear stress of about 1 GPa, and aged them: it put a vacancy (neutral, and +2) or a proton at each O, or a hydride beside each metal atom, relaxed, undid that and relaxed again, and kept any form that was over 0.04 eV lower with no O–O or metal–metal bond. A wider search can still find lower ones. A sputtered or ALD film isn't made so, and its structure may differ.", "known_errors": "At 30 sites of ten such defects in three compositions, r²SCAN's search was repeated with up to twice the starts and other random shakes. Of their 55 forms, 51 kept their energy within 0.05 eV. The other four differed by 0.3 to 0.5 eV (20 to 35% of r²SCAN's mean gap), two each way, so a search can miss a lower form. In cells four times as large, relaxed again in r²SCAN at the lower cutoff and with no new search, 55 formation energies moved by 0.13 eV, and 39 levels by 0.12 (root mean squares; both about 9% of that gap). Those of charged added O, of two holes and of two trapped electrons moved by up to 0.5. At the same structures, 16 r²SCAN levels differed in VASP by 0.04 eV, and 47 formation energies by 0.08 (root mean squares; 3 and 6% of that gap).", "lab_check": "No energy or level of this defect in an amorphous film was compared with a measurement, so those and their trends with composition are unchecked. In crystals, the enthalpies of making Zn(OH)₂, GaOOH and In(OH)₃ from their metals' oxides and water vapour were compared with measured ones, at 298 K and with r²SCAN's harmonic modes. HSE06's were 20% off (0.14 eV for each H₂O; a root mean square), within our bar of 0.2 eV, DD-PBE0's 19%, HISS's 18% and r²SCAN's 6%. HSE06's changes between metals were off by 97% of the measured changes (0.2 eV), which misses our bar of 50%, mostly as it binds GaOOH's water too weakly. The other hybrids' were about as far off, and r²SCAN's by 25%.", "cell": {"atoms": "Ga24 Zn48 O84", "side_Å": 12.54, "film's_density_g/cm³": 5.14}, "site": "cell 6, site 88, an O that was chosen beside its cell's widest void", "cell's_gap_eV": {"r²SCAN": 1.54, "HSE06": 2.76, "DD-PBE0": 3.98, "HISS": 3.66, "HSE06, relaxed": 2.77}, "charges": [{"charge": "0", "starting_structures": "171", "it_is": "two hydroxyls", "its_anions": [{"atom": "O", "its_metals_(and_how_many_O_each_has)": "Ga at 1.92 Å (4 O), Zn at 2.13 Å (4 O), Zn at 2.16 Å (4 O)", "Bader_charge_e": -1.28}, {"atom": "O", "its_metals_(and_how_many_O_each_has)": "Ga at 1.86 Å (4 O), Zn at 2.16 Å (5 O)", "Bader_charge_e": -1.31}], "hydrogen": [{"nearest_O_Å": 0.978, "next_O_Å": 1.82, "between_those_O_Å": 2.73, "nearest_O's_metals": "Ga at 1.86 Å (4 O), Zn at 2.16 Å (5 O)", "other_H_Å": 5.965, "Bader_charge_e": 0.6}, {"nearest_O_Å": 0.993, "next_O_Å": 1.83, "between_those_O_Å": 2.77, "nearest_O's_metals": "Ga at 1.92 Å (4 O), Zn at 2.13 Å (4 O), Zn at 2.16 Å (4 O)", "other_H_Å": 5.965, "Bader_charge_e": 0.62}], "from_the_chosen_site_Å": 4.13, "film's_change": {"furthest_move": "Ga by 1.08 Å", "move_over_0.5_Å": "1 Ga", "bonds_broken": "1 Ga–O", "bonds_made": "3 Zn–O"}, "atoms_within_3.5_Å_xyz": "O 0.86 -1.43 -0.32; Zn 0.88 -0.33 -1.87; O -0.08 1.93 1.04; Ga -0.59 -2.40 0.18; H -1.40 -0.86 1.90; O -0.87 0.45 -2.44; O 1.80 1.50 -1.26; O -1.80 -1.50 1.26; Zn 0.42 0.77 2.57; Ga 0.78 2.80 -0.28; Zn 2.45 -1.52 0.78; Ga -2.52 0.83 -1.63; O 1.77 -0.69 2.47; Zn -1.98 1.90 1.50; O -3.06 0.99 0.11; O -1.46 0.60 2.97; O -1.69 -2.74 -1.28", "its_own_atoms'_wavenumbers_cm⁻¹": [3452, 3224, 1085, 1036, 966, 658, 547, 474, 327, 310, 282, 187], "formation_energy_eV": {"r²SCAN": -1.09, "HSE06": -0.8, "DD-PBE0": -0.8, "HISS": -0.78, "HSE06, relaxed": -0.8}, "to_add_for_a_free_energy_eV": {"against": "0.01 bar of H₂O", "100 °C": 0.84}, "lowest_form_of_the_other_sort": {"it_is": "a whole molecule", "its_anions": [{"atom": "O", "its_metals_(and_how_many_O_each_has)": "Ga at 1.96 Å (4 O)", "Bader_charge_e": -1.31}], "hydrogen": [{"nearest_O_Å": 1.036, "next_O_Å": 1.53, "between_those_O_Å": 2.56, "nearest_O's_metals": "Ga at 1.96 Å (4 O)", "other_H_Å": 1.65, "Bader_charge_e": 0.65}, {"nearest_O_Å": 1.002, "next_O_Å": 1.65, "between_those_O_Å": 2.64, "nearest_O's_metals": "Ga at 1.96 Å (4 O)", "other_H_Å": 1.65, "Bader_charge_e": 0.63}], "from_the_chosen_site_Å": 2.69, "film's_change": {"furthest_move": "Ga by 0.84 Å", "move_over_0.5_Å": "1 Ga", "bonds_broken": "1 Ga–O"}, "atoms_within_3.5_Å_xyz": "O 0.00 0.00 0.00; H -0.97 -0.15 -0.22; H 0.08 0.91 0.48; Ga 1.09 -0.72 -1.46; O 0.06 2.21 1.28; O -2.46 -0.23 -0.92; O 1.46 -2.29 -0.57; O -0.12 -0.80 -2.82; O 2.43 0.38 -1.87; Zn -2.60 1.64 -0.38; Ga -1.90 -0.48 -2.64; Ga 0.13 -3.28 0.24; O -1.62 -2.89 -0.07; Ga -1.22 1.78 2.56; O -1.43 2.73 -1.43; O -2.70 1.46 1.52; Zn 1.97 2.64 0.98", "its_own_atoms'_wavenumbers_cm⁻¹": [2989, 2385, 1674, 1094, 974, 838, 468, 249, 189], "formation_energy_eV": {"r²SCAN": -0.93, "HSE06": -0.66, "DD-PBE0": -0.66, "HISS": -0.68, "HSE06, relaxed": -0.66}, "to_add_for_a_free_energy_eV": {"against": "0.01 bar of H₂O", "100 °C": 0.83}}}], "two_hydroxyls_over_the_whole_molecule_eV": {"r²SCAN": -0.15, "HSE06": -0.14, "DD-PBE0": -0.14, "HISS": -0.1, "HSE06, relaxed": -0.14}, "note_on_the_runs": "A run of rough relaxations has up to four, with the time of all and the steps of the longest.", "run_times": ["rough r²SCAN relaxations of a search, in our DFT code, 47 runs (156 to 159 atoms): 126 to 1,518 s each on 4 vCPUs (AMD EPYC, Intel Xeon).", "relaxations with a learned potential, and not DFT (159 atoms): 6 s on one shared H100.", "r²SCAN relaxation and single point, in our DFT code, 3 runs (156 to 159 atoms): 170 to 351 s each on 8 vCPUs (AMD EPYC, Intel Xeon).", "single points in HSE06, DD-PBE0, HISS, with the search for lower states, in our DFT code, 3 runs (156 to 159 atoms): 41 to 48 s each on one H100.", "HSE06 relaxation and single point, in our DFT code, 3 runs (156 to 159 atoms): 21 to 32 s each on one H100.", "r²SCAN force constants by finite differences, in our DFT code, 3 runs (156 to 159 atoms): 176 to 2,208 s each on 8 vCPUs (AMD EPYC, Intel Xeon).", "the molecule H₂O in each method, with its modes, in our DFT code (3 atoms): 394 s on 8 vCPUs (Intel Xeon).", "single points in r²SCAN, HSE06, DD-PBE0, HISS, with the search for lower states, in our DFT code (156 atoms): 105 s on one H100.", "single points in HSE06, with the search for lower states, in our DFT code (156 atoms): 33 s on one H100."]}